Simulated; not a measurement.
{"formula": "CoO2", "space_group": "Pnma", "property": "orbital make-up of the electronic states", "method": {"name": "r²SCAN+U (U = 2.3 eV on Co), with Löwdin's projections of the states", "program": "our DFT code", "known_error": "In our tests on eleven compounds of Cr to Ni, VASP's U, which acts on other orbitals than our DFT code's, gave the d states 1 to 9 points more of the valence edge, in one made the lowest empty state another band's, and moved the d states' centre up by up to 0.4 eV and the anion's p down by up to 0.6 in the five where those were compared, while another choice of orbitals often changes a share by 10 to 60% of itself."}, "notes": ["Our DFT code projects the states on free atoms' orbitals, made orthogonal by Löwdin's method, and our own script averages over energy, so counts and shares are approximate.", "A shell's centre is the mean energy of the middle 80% of its filled states, over all its element's atoms, and its marks are the means around their 10% and 90% points. Its count includes its share of the bonds, so a formally empty shell has one too.", "What a shell has below the lowest energy that is counted, as in the 2s bands of N, O and F, is left out, so its count can be short.", "Energies are from the valence-band top, and states are counted down to −12 eV. A shell may have gaps between its marks, so its centre is a mean and needn't be a level. Weight in a distant band can pull a mark far out, and the centre too.", "The U lowers the filled states of the shell that it acts on and raises the empty ones, so these figures depend on its size.", "The shares of the highest filled and the lowest empty state are means over any states that are degenerate with them. Those within 0.3 eV can differ, since a flatter band nearby can outweigh that state.", "The rest of the states lies in shells that aren't named, such as most elements' outer s, or in no orbital, as between the atoms. Most metals' empty p shells aren't projected on, so their neighbours' counts and shares take in part of that weight.", "The remaining notes are on the crystal's structure and ground state.", "In our tests on oxides, the gap in r²SCAN with a U missed measured ones by 0.5 eV on average, and was about as often too wide as too narrow.", "r²SCAN+U can choose the wrong magnetic order, or give one to a crystal that really has none."], "caution": "The crystal's structure or ground state is in some doubt; see the notes after the results.", "structure": {"cell": {"a": 8.225, "b": 2.835, "c": 9.845}, "sites": [["Co", "4c", 0.0567, 0.25, 0.1149], ["Co", "4c", 0.0836, 0.25, 0.6027], ["O", "4c", 0.0829, 0.25, 0.9297], ["O", "4c", 0.3014, 0.25, 0.6474], ["O", "4c", 0.3843, 0.25, 0.9809], ["O", "4c", 0.4715, 0.25, 0.2142]], "relaxed_in": "r²SCAN+U (U = 2.3 eV on Co)", "starting_structure": "a calculated one from the Materials Project"}, "values": {"filled_shells": {"Co 3d": {"electrons_per_atom": 6.9, "centre_eV": -3.49, "lower_mark_eV": -6.2, "upper_mark_eV": -1.0}, "O 2p": {"electrons_per_atom": 4.8, "centre_eV": -3.43, "lower_mark_eV": -6.3, "upper_mark_eV": -0.8}}, "shares_within_0.3_eV_of_the_valence_band_top_percent": {"O 2p": 75, "Co 3d": 23, "the rest": 2}, "shares_within_0.3_eV_of_the_conduction_band_bottom_percent": {"Co 3d": 72, "O 2p": 26, "the rest": 2}, "shares_of_the_highest_filled_state_percent": {"O 2p": 81, "Co 3d": 18, "the rest": 1}, "shares_of_the_lowest_empty_state_percent": {"Co 3d": 79, "O 2p": 20, "the rest": 1}}, "ground_state": {"method": "r²SCAN+U", "program": "our DFT code", "energy_above_hull_meV_per_atom": 180, "magnetic_order": "antiferromagnetic"}, "notes_on_the_results": {"notes": ["The remaining notes are on the crystal's structure and ground state.", "Another structure of this formula, one from our own calculations in space group Pnnm, lies 52 meV per atom below the crystal.", "Another structure of this formula, in space group C2/m, lies 29 meV per atom below the crystal.", "The electrons with a U may settle in several states, and this is the lowest that a search found in this cell."]}, "run_times": {"this_property": ["Our DFT code, r²SCAN+U single point with density of states (24 atoms, 120 k-points, 840-point k-mesh for the density of states, spin-polarised): 5.6 min on 16 vCPUs (Intel Xeon)."]}}